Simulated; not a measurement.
{"formula": "TiCoIrSn", "space_group": "F-43m", "property": "magnetic ordering temperature, exchange couplings and magnons", "method": {"name": "r²SCAN linear response, with a classical Monte Carlo", "program": "The DFT code and UppASD 6.0.2"}, "notes": ["The spins are turned slightly, with all the electrons free to relax, and the energy is mapped on E = −Σ J e·e over pairs of unit vectors, so a positive J favours parallel spins.", "The magnons are from linear spin-wave theory without anisotropy.", "The Curie–Weiss temperature is much rougher than an ordering temperature, and can have the wrong sign where couplings compete.", "A coupling's neighbours are the number of such pairs that an atom of its first site has, on average.", "With the same couplings, quantum spins S would have mean-field and Curie–Weiss temperatures (S + 1)/S times as large as these classical ones.", "The values leave out spin–orbit coupling.", "The remaining notes are on the crystal's structure and ground state.", "r²SCAN puts the magnetic metals Cr, Fe and Co too low in energy beside many of their compounds, so one that has been made can seem unstable, most of all where that element is among its competing phases.", "r²SCAN can choose the wrong magnetic order, or give one to a crystal that really has none."], "caution": "The crystal's structure or ground state is in some doubt; see the notes after the results.", "values": {"curie_temperature_K": 174, "mean_field_temperature_K": 198, "curie_weiss_temperature_K": 198, "model_keeps_the_order": true, "magnon_bandwidth_meV": 59, "spin_wave_stiffness_meV_Å2": 254, "exchange_stiffness_pJ_per_m": 3.4, "mean_spins_with_what_they_induce_μB": {"Co": 2.0}, "chief_couplings": [{"pair": "Co–Co", "distance_Å": 4.41, "neighbours": 12, "J_meV": 2.81}, {"pair": "Co–Co", "distance_Å": 6.24, "neighbours": 6, "J_meV": 1.29}, {"pair": "Co–Co", "distance_Å": 7.64, "neighbours": 24, "J_meV": 0.4}]}, "structure": {"cell": {"a": 6.241}, "sites": [["Ti", "4a", 0, 0, 0], ["Co", "4c", 0.25, 0.25, 0.25], ["Ir", "4d", 0.75, 0.75, 0.75], ["Sn", "4b", 0.5, 0.5, 0.5]], "relaxed_in": "r²SCAN", "starting_structure": "a calculated one from the Open Quantum Materials Database"}, "ground_state": {"method": "r²SCAN", "program": "dft", "energy_above_hull_meV_per_atom": 1, "magnetic_order": "ferromagnetic"}, "notes_on_the_results": {"notes": ["In this calculation it is an insulator, with a gap of 0.31 eV. That is judged on a k-mesh, between whose points so narrow a gap may close. The moments on Ti (0.12 μB) and Ir (0.21 μB) count as induced, and not as spins. Induced moments are by Hirshfeld's partitioning.", "All of one atom's couplings add up to: Co +51.1 meV. The model fades them out between 7 and 14 Å, and each sum is of the faded ones, though the chief couplings are given whole.", "In the model this order is stable against every small turn, so no spiral, canting or other order lies lower.", "The response is on a k-mesh of 432 points, with a smearing of 0.05 eV.", "The remaining notes are on the crystal's structure and ground state.", "Calculated moments can open a gap as narrow as this crystal's in one that is really a metal, as r²SCAN's do in TaSe₂, though a real gap may also be wider."]}, "run_times": {"this_property": ["r²SCAN single point (4 atoms, 6×6×6 k-mesh, spin-polarised, light settings): 9 s on 4 vCPUs (Intel Xeon).", "r²SCAN single point with exchange couplings (4 atoms, 432 k-points, spin-polarised): 3.3 min on 4 vCPUs (Intel Xeon).", "UppASD, classical Heisenberg Monte Carlo temperature scan with the model's ground state and spin waves (1 spin and 100 couplings per cell, supercells of some thousands of spins): 2.0 min on 2 vCPUs (AMD EPYC).", "Together these used 18 vCPU-minutes."]}}